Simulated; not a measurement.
{"formula": "LaN", "space_group": "Fm-3m", "property": "relaxed structure and ground state", "method": {"name": "PBEsol", "program": "VASP 6.6.1", "in_general": "The crystal is relaxed with density functional theory in VASP, a plane-wave PAW code, using PBEsol, a GGA functional, with spin. DFT starts from a learned potential's guess (PET-MAD or PET-OMat) where that lies near the starting structure, and from the starting structure too where the guess goes far. A few collinear magnetic orders are tried wherever a moment survives, and the relaxation keeps the starting symmetry unless such an order lowers it. All this is at 0 K, for perfectly ordered crystals, without zero-point energy, spin–orbit coupling, a Hubbard U or long-range dispersion forces. VASP gives the energies, forces and stresses, and our own optimiser moves the atoms and the cell, with the stress corrected for the finite cutoff."}, "values": {"volume_Å3_per_atom": 18.1, "density_g_per_cm3": 7.01, "formation_energy_eV_per_atom": -1.381, "band_gap_eV": 0.0, "magnetic_order": "none"}, "structure": {"cell": {"a": 5.251}, "sites": [["La", "4a", 0, 0, 0], ["N", "4b", 0.5, 0.5, 0.5]], "relaxed_in": "PBEsol", "starting_structure": "a measured one from the Crystallography Open Database", "before_relaxation": {"space_group": "Fm-3m", "cell": {"a": 5.29}, "sites": [["La", "4a", 0, 0, 0], ["N", "4b", 0.5, 0.5, 0.5]]}}, "measured": ["Measured at an unlisted temperature: a = 5.290 Å (Monatshefte für Chemie 111, 1185, 1980; COD 1537959). The relaxed volume is 2.2% smaller."], "notes_on_the_results": {"notes": ["Relaxed LaN: space group Fm-3m, 2 atoms in the primitive cell, 18.10 Å³ per atom, 7.01 g/cm³", "Neighbours: La has 6 N at 2.63 Å and 12 La at 3.71 Å [LaN₆ octahedron]. N has 6 La at 2.63 Å.", "Formation energy: −1.381 eV per atom, from double hcp La (space group P6_3/mmc) and N₂ molecules.", "Magnetism: no moments. No lower state came from starting with parallel spins.", "Band gap (PBEsol): none, as the valence and conduction bands overlap, by at least 0.20 eV. The density of states at the Fermi level, averaged over about 0.1 eV, is 0.12 per eV per atom."]}, "run_times": {"this_calculation": ["VASP, PBEsol single point, 3 runs (2 atoms, light settings): from 8 s (10×10×10 k-mesh) to 12 s (10×10×10 k-mesh, spin-polarised) on 16 vCPUs, summing to 29 s.", "The learned potential PET-OMat, finite-difference Hessian to precondition DFT's relaxation, 2 runs (2 atoms): 7 to 8 s each on 4 vCPUs (Intel Xeon).", "VASP, PBEsol relaxation, 2 runs (2 atoms, 3 steps): 22 s (11×11×11 k-mesh) and 23 s (14×14×14 k-mesh) on 16 vCPUs.", "VASP, PBEsol single point with band energies (2 atoms, 11×11×11 k-mesh, bands at 471 k-points): 26 s on 16 vCPUs (AMD EPYC).", "Together these used 28 vCPU-minutes."]}}